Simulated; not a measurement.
{"material": "amorphous Zn₄₇Sn₃₇W₁₆ oxide", "family": "amorphous oxide semiconductors", "design": {"base": "Zn", "second": "Sn", "second_percent": 37, "third": "W", "third_percent": 16, "fourth": null, "fourth_percent": 0}, "nominal_atomic_percent": {"O": 62.83, "Sn": 13.75, "W": 5.95, "Zn": 17.47}, "method": "One cell of this glass, which learned potentials quenched from the melt and DFT then relaxed. One cell's values scatter about the glass's. Springs kept the hot anions from pairing. So fast a quench leaves more disorder than a real glass has, and the composition may really crystallise or unmix. VASP then calculated the cells in r²SCAN+rVV10 at one k-point, without spin. A cell counts as relaxed if no force is over 0.15 eV/Å. A learned potential proposes how the ions follow a strain or a field, and directions in which it slides are pinned. That can leave one cell's modulus a fifth too high. The moduli are Voigt's averages, an upper bound. Neighbours are counted within 1.32 times the cation's usual distance to its three nearest anions, and their means are over the cations. The mean bond length averages each kind of bond's median. The formation energy is from the elements' crystals and molecules, whose runs had their own cutoff and k-meshes, with no correction. The electrons' responses are plain r²SCAN's. ε∞ is from our DFT code, by perturbation theory on a 3×3×3 mesh, with the cells as VASP had relaxed them. The ions' part of κ is VASP's, with Born charges from a finite field at one k-point. The spectrum is VASP's, of independent electrons on a 3×3×3 mesh, with the empty bands raised by HSE06's shift. Tauc's line is fitted where α is 30,000 to 200,000 per cm, and no gap is given where it ends well below the cells' lowest transitions. The index is at 633 nm, from our DFT code's ε∞, with that spectrum's dispersion.", "check_against_measurements": {"summary": "Against measurements on dense films and bulk glasses of oxides and oxynitrides, this method's mean error, and its root-mean-square error in a change, were: density 1% low and 5% (45 cases); Young's modulus 18% low and 21% (29 cases); index 1% high and 3% (34 cases); dielectric constant κ 3% low and 37% (76 cases); Tauc gap 13% low and 23% (31 cases, and 1 with no value). Over amorphous materials of all sorts, they were 1% high and 2% for 50 bond lengths, and 1% high and 13% for 53 coordination numbers. No formation energy or thermal conductivity was compared. Those cases had ε∞ from VASP's finite field at one k-point, so the index and κ with our DFT code's ε∞ haven't been compared with measurements.", "properties": {"density": {"bar": "met", "least_change_taken_as_resolved": "12%"}, "Young's modulus": {"bar": "missed, with an error in a change of 21% (23% among films), against a bar of 11% and 64% for predicting no change", "least_change_taken_as_resolved": "26%"}, "refractive index": {"bar": "missed, with an error in a change of 4.1% among films, against a bar of 3.5% and 19% for predicting no change", "least_change_taken_as_resolved": "7%"}, "dielectric constant κ": {"bar": "missed, with an error in a change of 37% (45% among films), against a bar of 15% and 90% for predicting no change", "least_change_taken_as_resolved": "57%"}, "mean bond length": {"bar": "missed, with an error in a change of 2.7% among films, against a bar of 2% and 22% for predicting no change", "least_change_taken_as_resolved": "4%"}, "mean coordination number": {"bar": "missed, with an error in a change of 13% (15% among films), against a bar of 10% and 69% for predicting no change", "least_change_taken_as_resolved": "17%"}}}, "atoms_in_the_cell": {"O": 64, "Sn": 14, "W": 6, "Zn": 18}, "density_g_per_cm3": 6.241, "youngs_modulus_gpa": 92.388, "mean_coordination": 5.079, "mean_bond_length_angstrom": 1.998, "formation_energy_ev_per_atom": -1.814, "static_dielectric_constant": 13.639, "refractive_index": 2.047, "tauc_gap_ev": 3.542, "bulk_modulus_gpa": 82.395, "shear_modulus_gpa": 35.179, "electronic_dielectric_constant": 4.015, "hse06_gap_between_levels_at_gamma_ev": 3.135, "failures": [], "structure_from_the_learned_potential": {"cubic_cell_side_angstrom": 11.008, "positions_angstrom": {"O": [[0.373, 1.946, 2.471], [1.666, 6.898, 0.04], [2.824, 4.162, 6.508], [4.466, 6.384, 10.972], [10.453, 7.415, 5.046], [0.908, 10.659, 5.826], [3.21, 8.705, 1.831], [1.519, 2.227, 4.731], [5.416, 10.443, 10.916], [9.615, 3.463, 5.757], [0.447, 5.003, 7.474], [0.606, 10.6, 0.716], [10.991, 2.086, 10.653], [10.743, 8.097, 1.64], [1.122, 5.233, 4.915], [7.425, 1.343, 10.41], [5.394, 7.479, 3.419], [3.319, 6.037, 2.672], [10.585, 7.152, 9.361], [8.315, 10.428, 1.186], [9.059, 8.891, 6.839], [0.641, 9.54, 9.302], [8.631, 6.35, 0.652], [2.952, 1.254, 0.76], [8.934, 3.928, 8.717], [3.471, 8.887, 9.675], [9.385, 0.851, 4.828], [1.724, 8.064, 3.749], [2.435, 3.453, 9.514], [6.304, 6.961, 9.069], [5.205, 4.707, 4.831], [10.701, 5.357, 2.158], [4.559, 3.423, 0.167], [6.57, 1.78, 1.84], [3.459, 10.918, 6.984], [10.706, 10.022, 3.292], [2.811, 6.349, 8.347], [4.104, 9.228, 4.459], [10.929, 4.677, 10.564], [4.935, 2.231, 6.219], [7.168, 2.685, 4.618], [8.155, 5.782, 4.13], [6.086, 10.181, 8.004], [9.885, 0.292, 9.126], [0.623, 2.303, 7.466], [6.311, 0.075, 5.01], [2.158, 0.073, 3.298], [8.993, 3.4, 1.253], [6.509, 5.045, 1.912], [6.806, 4.54, 10.183], [5.952, 10.361, 2.478], [5.382, 4.674, 7.71], [6.578, 8.026, 5.942], [4.53, 1.431, 9.185], [8.119, 9.245, 9.395], [2.049, 3.761, 1.47], [6.341, 8.089, 0.878], [1.258, 8.028, 7.172], [3.442, 6.733, 5.4], [7.808, 1.508, 7.239], [1.965, 0.777, 9.338], [8.033, 8.67, 3.822], [8.275, 6.398, 7.255], [4.303, 2.523, 3.173]], "Sn": [[0.034, 3.501, 1.207], [0.664, 3.577, 5.957], [1.713, 7.843, 9.223], [1.288, 9.387, 2.198], [10.631, 6.549, 0.333], [1.839, 6.229, 6.559], [6.647, 6.26, 0.217], [7.157, 8.406, 7.876], [8.256, 3.172, 10.426], [2.469, 2.056, 2.607], [6.161, 9.243, 4.245], [8.516, 7.337, 5.367], [4.515, 8.53, 0.343], [0.286, 0.675, 4.148]], "W": [[3.512, 7.439, 3.741], [8.439, 2.104, 5.684], [6.715, 0.149, 1.025], [4.585, 3.938, 6.274], [3.486, 2.285, 10.34], [0.378, 0.337, 10.106]], "Zn": [[2.775, 10.246, 5.279], [0.246, 6.448, 3.634], [5.763, 1.436, 3.798], [4.253, 10.473, 8.838], [10.928, 9.008, 6.044], [7.238, 5.103, 8.294], [8.619, 5.147, 2.315], [5.379, 0.356, 6.651], [9.872, 8.942, 8.738], [7.801, 0.149, 8.875], [1.825, 0.859, 7.291], [2.867, 5.482, 0.813], [4.541, 6.148, 8.991], [9.835, 5.717, 8.239], [0.525, 3.561, 9.021], [5.466, 3.455, 1.856], [6.306, 5.8, 3.696], [9.197, 9.136, 2.376]]}}, "structure_relaxed_by_dft": {"cubic_cell_side_angstrom": 10.973, "positions_angstrom": {"O": [[0.352, 1.935, 2.485], [1.678, 6.855, 0.042], [2.802, 4.145, 6.497], [4.474, 6.374, 10.942], [10.43, 7.384, 5.064], [0.921, 10.627, 5.83], [3.213, 8.662, 1.837], [1.541, 2.22, 4.71], [5.386, 10.41, 10.828], [9.599, 3.474, 5.702], [0.442, 5.015, 7.424], [0.646, 10.616, 0.727], [10.741, 2.071, 10.622], [10.728, 8.091, 1.609], [1.145, 5.229, 4.87], [7.405, 1.326, 10.368], [5.378, 7.467, 3.373], [3.316, 5.976, 2.661], [10.578, 7.127, 9.322], [8.324, 10.434, 1.199], [9.011, 8.857, 6.829], [0.642, 9.521, 9.308], [8.62, 6.354, 0.658], [3.013, 1.264, 0.764], [8.988, 3.866, 8.67], [3.45, 8.878, 9.669], [9.371, 0.827, 4.848], [1.722, 8.04, 3.745], [2.341, 3.479, 9.477], [6.281, 6.907, 9.038], [5.2, 4.707, 4.84], [10.685, 5.344, 2.157], [4.491, 3.548, 0.144], [6.506, 1.758, 1.821], [3.458, 10.86, 7.047], [10.672, 9.971, 3.302], [2.807, 6.335, 8.307], [4.089, 9.197, 4.455], [10.863, 4.646, 10.549], [4.874, 2.181, 6.118], [7.157, 2.704, 4.563], [8.133, 5.747, 4.134], [6.089, 10.154, 7.977], [9.838, 0.269, 9.018], [0.598, 2.293, 7.415], [6.319, 0.085, 4.973], [2.153, 0.063, 3.263], [8.942, 3.384, 1.303], [6.482, 5.043, 1.899], [6.874, 4.485, 10.165], [5.918, 10.274, 2.428], [5.369, 4.583, 7.723], [6.543, 8.001, 5.92], [4.492, 1.517, 9.14], [8.082, 9.177, 9.395], [2.031, 3.711, 1.43], [6.365, 8.075, 0.849], [1.295, 8.056, 7.14], [3.446, 6.719, 5.388], [7.742, 1.556, 7.205], [1.906, 0.863, 9.353], [8.013, 8.624, 3.803], [8.233, 6.348, 7.228], [4.277, 2.559, 3.169]], "Sn": [[0.012, 3.48, 1.233], [0.681, 3.582, 5.921], [1.724, 7.822, 9.201], [1.295, 9.366, 2.195], [10.612, 6.523, 0.332], [1.827, 6.241, 6.522], [6.648, 6.231, 0.2], [7.124, 8.358, 7.861], [8.334, 3.11, 10.396], [2.462, 2.035, 2.601], [6.143, 9.22, 4.215], [8.484, 7.304, 5.354], [4.525, 8.497, 0.348], [0.302, 0.659, 4.148]], "W": [[3.507, 7.399, 3.707], [8.413, 2.114, 5.65], [6.697, 0.138, 1.0], [4.562, 3.901, 6.258], [3.438, 2.349, 10.308], [0.329, 0.343, 10.069]], "Zn": [[2.765, 10.098, 5.392], [0.247, 6.456, 3.614], [5.71, 1.467, 3.808], [4.301, 10.479, 8.889], [10.868, 9.003, 6.036], [7.234, 5.022, 8.276], [8.584, 5.131, 2.32], [5.366, 0.345, 6.621], [9.839, 8.917, 8.724], [7.771, 0.138, 8.828], [1.846, 0.886, 7.287], [2.89, 5.42, 0.787], [4.523, 6.077, 8.96], [9.8, 5.711, 8.2], [0.422, 3.547, 8.969], [5.444, 3.451, 1.822], [6.28, 5.782, 3.684], [9.164, 9.103, 2.358]]}}, "run_times": ["r²SCAN response to a field in our DFT code, 4 runs (100 to 102 atoms): 29 to 33 s each on one H100."]}